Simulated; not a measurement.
{"formula": "Cu6SnWSe8", "space_group": "F-43m", "property": "band gap under pressure", "method": {"name": "r²SCAN, from cells of slightly less and more volume with the shape and atoms relaxed, at 0 K", "program": "dft", "known_error": "In our tests of r²SCAN on nine mostly stiff crystals without moments, the gap's dE/d ln V was on average 1.0 eV from the measured one and its dE/dP 7 meV per GPa, though a soft crystal's error per GPa can be many times that."}, "notes": ["The slopes leave out spin–orbit coupling, which can change them.", "The remaining notes are on the crystal's structure and ground state.", "r²SCAN puts Cu's and Ag's filled d levels too high, so such a compound's gap is typically 0.6 to 1.1 eV too narrow, and can close."], "caution": "The crystal's structure or ground state is in some doubt; see the notes after the results.", "values": {"gap_slope_with_pressure_meV_per_GPa": 24.5, "gap_slope_with_log_volume_eV": -1.3, "least_direct_gap_slope_with_log_volume_eV": null, "hydrostatic_bulk_modulus_GPa": 53.0}, "structure": {"cell": {"a": 11.293}, "sites": [["Cu", "24f", 0.2468, 0, 0], ["Sn", "4c", 0.25, 0.25, 0.25], ["W", "4a", 0, 0, 0], ["Se", "16e", 0.3816, 0.3816, 0.3816], ["Se", "16e", 0.8775, 0.8775, 0.8775]], "relaxed_in": "r²SCAN", "starting_structure": "a calculated one from the Open Quantum Materials Database"}, "ground_state": {"method": "r²SCAN", "program": "dft", "energy_above_hull_meV_per_atom": 0, "band_gap_eV": 0.38, "band_gap_with_spin_orbit_eV": 0.35, "magnetic_order": "none"}, "notes_on_the_results": {"notes": ["With 1% less and more volume (steps of 0.01 in ln V), and the shape and atoms relaxed, the pressure changes by +0.55 and −0.51 GPa, which is a bulk modulus of 53.0 GPa.", "The r²SCAN gap changes by +14 meV when squeezed and by −12 meV when stretched, so dE/d ln V is −1.30 eV and dE/dP is 24.5 meV per GPa.", "The least direct gap is given no slope, since the cell folds the bands of a smaller one.", "The remaining notes are on the crystal's structure and ground state.", "The ground state's band edges weren't searched for again with spin–orbit coupling, so its gap with that may be too wide."]}, "run_times": {"this_property": ["r²SCAN relaxation in a fixed cell, 3 runs (16 atoms, 5×5×5 k-mesh): from 12 s (2 steps) to 17 s (4 steps) on 16 vCPUs (AMD EPYC), summing to 44 s.", "r²SCAN single point with band energies, 3 runs (16 atoms, 4×4×4 k-mesh, bands at 8 k-points): 15 to 16 s each on 4 vCPUs (AMD EPYC), summing to 46 s.", "Together these used 15 vCPU-minutes."]}}